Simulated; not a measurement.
{"formula": "BiCuPdSe3", "space_group": "P2_12_12_1", "property": "relaxed structure and formation energy", "method": {"name": "r²SCAN", "program": "dft", "known_error": "On compounds other than oxides and halides in our tests, it missed measured formation enthalpies by 0.06 eV per atom and volumes by 1.6% on average. Its competing phases and elements may have used any of our builds. Put on one zero, their energies agreed within 0.13 meV per atom in nine of ten, but about one magnetic run in fifty ended in another state."}, "notes": ["A learned potential took the relaxation's first steps, and DFT finished it. No distortion of lower symmetry was looked for, except any that an order of spins or orbitals brings, so the crystal may be unstable against one.", "The values with spin–orbit coupling rest on a further run, with no atom moved. All the others leave it out. In our tests on four compounds of Pb, formation energies lay 0.12 eV per atom below measured enthalpies on average without the coupling, and 0.03 below with it.", "The hull is built from a list of measured and predicted phases of these elements, in the same method. Most of those were relaxed by a learned potential and then loosely by DFT, which in a few left the potential's cell as it was.", "In our tests the cohesive energies of 22 transition metals missed by 0.4 eV per atom on average, and a compound carries its elements' errors in proportion.", "Without spin–orbit coupling, which lowers free atoms of Tl, Pb, Bi and Po, the cohesive energy is too high.", "A label such as Se1 counts that element's sites, in the structure's order.", "Our list of phases has no other structure of this formula, so none was compared.", "r²SCAN puts Cu's and Ag's filled d levels too high, so such a compound's gap is typically 0.6 to 1.1 eV too narrow, and can close."], "caution": "Some of these results are doubtful; see the notes after them.", "values": {"formation_energy_eV_per_atom": -0.37, "energy_above_hull_meV_per_atom": 0, "cohesive_energy_eV_per_atom": 3.35, "band_gap_eV": 0.48, "gap_is_direct": false, "least_direct_gap_eV": 0.53, "density_g_per_cm3": 7.38, "volume_Å3_per_atom": 23.11, "magnetic_order": "none", "formation_energy_with_spin_orbit_eV_per_atom": -0.337, "band_gap_with_spin_orbit_eV": 0.39, "least_direct_gap_with_spin_orbit_eV": 0.4, "dimensions_of_bonding": 3, "is_polar": false, "nearest_neighbours_Å": {"Cu–Se": 2.38, "Pd–Se": 2.46, "Bi–Se": 2.77}, "neighbours": {"Bi": "4 Se at 2.77 to 3.05 Å and 2 Pd at 3.27 and 3.37 Å [BiSe₄, all to one side, with angles of 76 to 155°]", "Cu": "4 Se (1 at 2.38, 2 at 2.39 and 1 at 2.40 Å) [CuSe₄ tetrahedron, angles 101 to 118°]", "Pd": "4 Se (2 at 2.46, 1 at 2.49 and 1 at 2.50 Å) and 2 Bi at 3.27 and 3.37 Å [PdSe₄ square]", "Se1": "1 Cu at 2.38 Å, 1 Pd at 2.50 Å and 2 Bi at 2.77 and 3.05 Å", "Se2": "2 Cu at 2.39 Å, 1 Pd at 2.49 Å and 1 Bi at 2.81 Å", "Se3": "1 Cu at 2.40 Å, 2 Pd at 2.46 Å and 1 Bi at 2.82 Å"}, "shortest_distances_of_other_pairs_Å": {"Cu–Cu": 3.74, "Bi–Cu": 3.77}, "lowest_mixture_of_other_formulas": [{"formula": "Bi2Se3", "space_group": "R-3m", "share_of_atoms": 0.37, "formation_energy_eV_per_atom": -0.431, "structure_is_from": "the Materials Project"}, {"formula": "PdSe", "space_group": "P4_2/m", "share_of_atoms": 0.296, "formation_energy_eV_per_atom": -0.389, "structure_is_from": "the Materials Project"}, {"formula": "Cu3Se2", "space_group": "P-42_1m", "share_of_atoms": 0.278, "formation_energy_eV_per_atom": -0.191, "structure_is_from": "the Materials Project"}, {"formula": "BiPdSe", "space_group": "P2_13", "share_of_atoms": 0.056, "formation_energy_eV_per_atom": -0.405, "structure_is_from": "the Materials Project"}], "energy_above_that_mixture_meV_per_atom": -19}, "measured": ["Measured at an unlisted temperature: a = 5.005 Å, b = 7.992 Å and c = 13.597 Å (Vymazalová et al., Mineralogy and Petrology 114, 443, 2020; COD 9017757). The relaxed volume is 2.0% larger. In the measured cell, the relaxed fractional coordinates put every atom within 0.10 Å of its measured place.", "Measured: volume 22.66 Å³/atom (diffraction)."], "structure": {"cell": {"a": 5.125, "b": 8.054, "c": 13.437}, "sites": [["Bi", "4a", 0.0879, 0.1216, 0.1326], ["Cu", "4a", 0.0301, 0.1147, 0.4393], ["Pd", "4a", 0.0068, 0.6342, 0.7503], ["Se", "4a", 0.2284, 0.1331, 0.9124], ["Se", "4a", 0.2331, 0.6331, 0.9142], ["Se", "4a", 0.2463, 0.3822, 0.7026]], "relaxed_in": "r²SCAN", "before_relaxation": {"source": "a measured one from the Crystallography Open Database", "space_group": "P2_12_12_1", "cell": {"a": 5.005, "b": 7.992, "c": 13.597}, "sites": [["Bi", "4a", 0.0851, 0.118, 0.131], ["Cu", "4a", 0.0356, 0.1186, 0.4392], ["Pd", "4a", 0.0018, 0.6318, 0.752], ["Se", "4a", 0.2174, 0.1348, 0.9106], ["Se", "4a", 0.2342, 0.6234, 0.9107], ["Se", "4a", 0.2494, 0.3841, 0.7059]]}}, "notes_on_the_results": {"notes": ["With a gap as narrow as this crystal's, r²SCAN can put the wrong valley lowest, as it does in Ge.", "Through its 4 Se, Bi shares edges with 2 Pd, and corners with 2 Bi (Bi–Se–Bi 113°), 5 Cu and 1 Pd. Through its 4 Se, Cu shares corners with 5 Bi, 2 Cu (Cu–Se–Cu 103°) and 5 Pd. Through its 4 Se, Pd shares edges with 2 Bi, and corners with 1 Bi, 5 Cu and 2 Pd (Pd–Se–Pd 110°).", "The formation energy is relative to rhombohedral Bi, fcc Cu, fcc Pd (ferromagnetic in r²SCAN, unlike the real metal; the moments lower that metal by about 10 meV per Pd atom) and trigonal Se.", "The relaxed crystal is itself among the listed phases, and the Materials Project or the COD lists a sample in its space group.", "No moments survive from a start with parallel spins.", "The band gap is indirect, from a point near k = (0.25, 0, 0) to a point near k = (0.33, 0, 0). At their nearest, the two edges' k-points lie 0.10 Å⁻¹ apart. The least direct gap lies at a point near k = (0.32, 0, 0). Here k is in the reciprocal axes of the conventional cell.", "Spin–orbit coupling changes the gap by at most a third, and on average narrows the direct gaps by under a third of the least one, so the bands are taken not to be inverted by it. Its band edges weren't searched for again with spin–orbit coupling, so its gap with that may be too wide."]}, "run_times": {"relaxation_and_ground_state": ["The learned potential PET-MAD, first guess at the structure, which DFT may not use (24 atoms): 14 s on 4 vCPUs (AMD EPYC).", "r²SCAN single point, 2 runs (24 atoms, 24 k-points): 44 s and 1.7 min (spin-polarised) on 4 vCPUs (AMD EPYC).", "r²SCAN single point, 2 runs (24 atoms): 32 s (72 k-points) and 41 s (96 k-points) on 16 vCPUs (AMD EPYC).", "r²SCAN relaxation (24 atoms, 36 k-points, 8 steps): 51 s on 16 vCPUs (AMD EPYC).", "r²SCAN single point with band energies, 3 runs (24 atoms, 40 k-points): from 26 s (bands at 7 k-points) to 84 s (bands at 79 k-points) on 16 vCPUs (AMD EPYC), summing to 2.4 min.", "r²SCAN+SOC single point with band energies (24 atoms, 24 k-points, bands at 15 k-points): 87 s on 16 vCPUs (AMD EPYC).", "Together these used 1.8 vCPU-hours."]}}